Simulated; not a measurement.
{"formula": "ThIr2Ge2", "space_group": "P4/nmm", "property": "plasma frequency and Fermi velocity", "method": {"name": "r²SCAN", "program": "The DFT code and BoltzTraP2 26.3.1", "known_error": "In our tests on 28 metals, its plasma frequencies missed the measured ones by 13% in the median and were mostly too high, most of all in the magnets Fe and FeSn, at 1.7 and 2.6 times the measured."}, "notes": ["BoltzTraP2 interpolated the bands from 288 irreducible k-points. The sums over the Fermi surface are at 300 K, without spin–orbit coupling. The plasma frequency is Drude's, unscreened. All electrons are taken to have one mean free path λ, which isn't calculated. Correlations that make electrons heavier are left out."], "values": {"plasma_frequency_eV": 3.48, "rms_fermi_velocity_1e5_m_per_s": 3.83, "resistivity_times_mean_free_path_1e-16_ohm_m2": 17.1, "lowest_plasma_frequency_eV": 1.78, "highest_plasma_frequency_eV": 4.07, "resistivity_times_mean_free_path_along_best_axis_1e-16_ohm_m2": 13.0, "resistivity_times_mean_free_path_along_worst_axis_1e-16_ohm_m2": 46.7}, "structure": {"origin_choice": 2, "cell": {"a": 4.26, "c": 10.115}, "sites": [["Th", "2c", 0.25, 0.25, 0.2542], ["Ir", "2a", 0.75, 0.25, 0], ["Ir", "2c", 0.25, 0.25, 0.6273], ["Ge", "2b", 0.75, 0.25, 0.5], ["Ge", "2c", 0.25, 0.25, 0.8682]], "relaxed_in": "r²SCAN", "starting_structure": "a calculated one from the Materials Project"}, "ground_state": {"method": "r²SCAN", "program": "dft", "energy_above_hull_meV_per_atom": 0, "magnetic_order": "none"}, "notes_on_the_results": {"notes": ["The plasma frequency is 4.07 eV in the ab plane and 1.78 along c, with a root mean square of 3.48. On their own k-mesh, these sums have 0.58 states per eV and atom at the Fermi level.", "The resistivity times λ is 13.0 × 10⁻¹⁶ Ω m² in the ab plane and 46.7 along c, with a harmonic mean of 17.1."]}, "run_times": {"this_property": ["r²SCAN single point with band energies (10 atoms, 256 k-points, bands at 50 k-points): 18 s on 4 vCPUs (AMD EPYC).", "r²SCAN single point with band energies, 4 runs (10 atoms, 256 k-points): from 10 s (bands at 126 k-points) to 15 s (bands at 320 k-points) on 16 vCPUs (AMD EPYC), summing to 53 s.", "BoltzTraP2, band interpolation and Boltzmann transport, 3 runs (10 atoms, 6 bands): from 4 s (50 irreducible k-points) to 6 s (288 irreducible k-points) on 4 vCPUs (AMD EPYC), summing to 14 s.", "Together these used 16 vCPU-minutes."]}}